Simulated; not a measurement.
{"formula": "Na6Sn2Se7", "space_group": "C2/c", "property": "Bader charges", "method": {"name": "r²SCAN+rVV10, with Bader's analysis of the density", "program": "our DFT code", "known_error": "In our tests on over 100 crystals, our DFT code's and VASP's mean charges of an element differed by 0.01 e in the median, and by about 0.3 e at most, in perchlorates, where our DFT code's match a calculation with all the electrons."}, "notes": ["Sites are numbered by element in the order of the structure's list, and are given only where an element's atoms differ by 0.05 e or more.", "A Bader charge is not an oxidation state: in a salt it's usually smaller, and in an alloy it also counts how the atoms share the space.", "Our own script averages the atoms' charges, and gives any maximum of the density on a bond between two like atoms of a non-metal or metalloid to those atoms.", "The values leave out spin–orbit coupling.", "The remaining notes are on the crystal's structure and ground state.", "The gap in r²SCAN+rVV10 is typically 20 to 30% too narrow, by our tests."], "structure": {"cell": {"a": 9.584, "b": 11.175, "c": 15.904, "beta": 105.11}, "sites": [["Na", "4a", 0, 0, 0], ["Na", "4e", 0, 0.0724, 0.25], ["Na", "8f", 0.1095, 0.356, 0.5745], ["Na", "8f", 0.2216, 0.23, 0.8611], ["Sn", "8f", 0.1594, 0.4129, 0.3656], ["Se", "4e", 0, 0.5498, 0.25], ["Se", "8f", 0.0413, 0.2257, 0.3983], ["Se", "8f", 0.1145, 0.1343, 0.6791], ["Se", "8f", 0.2009, 0.4325, 0.9853]], "relaxed_in": "r²SCAN+rVV10", "starting_structure": "a measured one from the Crystallography Open Database"}, "values": {"mean_charges_e": {"Na": 0.86, "Sn": 1.27, "Se": -1.1}, "charges_of_unlike_sites_e": {"Se1": -0.91, "Se2": -1.12, "Se3": -1.12, "Se4": -1.16}, "mean_basin_volumes_Å3": {"Na": 10.6, "Sn": 20.6, "Se": 43.6}}, "ground_state": {"method": "r²SCAN+rVV10", "program": "our DFT code", "energy_above_hull_meV_per_atom": 17, "magnetic_order": "none"}, "run_times": {"this_property": ["Our DFT code, r²SCAN+rVV10 single point with Bader charges (30 atoms, 48 k-points): 37 s on 16 vCPUs (AMD EPYC)."]}}